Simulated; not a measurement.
{"formula": "Mg4Pd2CuAg", "space_group": "R-3m", "property": "plasma frequency and Fermi velocity", "method": {"name": "r²SCAN", "program": "The DFT code and BoltzTraP2 26.3.1", "known_error": "In our tests on 28 metals, its plasma frequencies missed the measured ones by 13% in the median and were mostly too high, most of all in the magnets Fe and FeSn, at 1.7 and 2.6 times the measured."}, "notes": ["BoltzTraP2 interpolated the bands from 1248 irreducible k-points. The sums over the Fermi surface are at 300 K, without spin–orbit coupling. The plasma frequency is Drude's, unscreened. All electrons are taken to have one mean free path λ, which isn't calculated. Correlations that make electrons heavier are left out."], "values": {"plasma_frequency_eV": 7.96, "rms_fermi_velocity_1e5_m_per_s": 11.1, "resistivity_times_mean_free_path_1e-16_ohm_m2": 8.8, "lowest_plasma_frequency_eV": 7.82, "highest_plasma_frequency_eV": 8.02, "resistivity_times_mean_free_path_along_best_axis_1e-16_ohm_m2": 8.67, "resistivity_times_mean_free_path_along_worst_axis_1e-16_ohm_m2": 9.06}, "structure": {"cell": {"a": 4.502, "c": 22.086}, "sites": [["Mg", "6c", 0, 0, 0.1221], ["Mg", "6c", 0, 0, 0.3725], ["Pd", "6c", 0, 0, 0.2498], ["Cu", "3a", 0, 0, 0], ["Ag", "3b", 0, 0, 0.5]], "relaxed_in": "r²SCAN", "starting_structure": "a calculated one from the Alexandria database"}, "ground_state": {"method": "r²SCAN", "program": "dft", "energy_above_hull_meV_per_atom": 24, "magnetic_order": "none"}, "notes_on_the_results": {"notes": ["The plasma frequency is 8.02 eV in the ab plane and 7.82 along c, with a root mean square of 7.96. On their own k-mesh, these sums have 0.32 states per eV and atom at the Fermi level.", "The resistivity times λ is 8.67 × 10⁻¹⁶ Ω m² in the ab plane and 9.06 along c, with a harmonic mean of 8.80."]}, "run_times": {"this_property": ["r²SCAN single point with band energies, 2 runs (8 atoms, 392 k-points): 8 s (bands at 58 k-points) and 12 s (bands at 169 k-points) on 4 vCPUs (AMD EPYC).", "r²SCAN single point with band energies, 5 runs (8 atoms, 392 k-points): from 13 s (bands at 320 k-points) to 20 s (bands at 1,248 k-points) on 16 vCPUs (AMD EPYC), summing to 74 s.", "BoltzTraP2, band interpolation and Boltzmann transport, 4 runs (8 atoms): from 11 s (5 bands, 58 irreducible k-points) to 18 s (6 bands, 1,248 irreducible k-points) on 4 vCPUs (Intel Xeon), summing to 54 s.", "Together these used 25 vCPU-minutes."]}}